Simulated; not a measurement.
{"formula": "Cu2Al2Te3Se", "space_group": "C2", "property": "point defect", "of": {"defect": "Cr on Cu's site"}, "method": {"name": "r²SCAN+rVV10 supercell at one k-point, searched from several starting structures in PBEsol, corrected for its size, and set against HSE06's band edges", "program": "VASP 6.6.1, with our DFT code for the band edges and the permittivity, and pydefect 0.10.1 for the correction", "known_error": "Twenty-nine levels of Ti to Cu, nearly all in tetrahedral semiconductors, were 0.2 eV from measured ones on average, but both in gaps of over 3.5 eV were 0.8 too high; formation energies were 0.5 eV off for Schottky and Frenkel pairs, nearly all in halides, and a like calculation of neutral oxygen vacancies was 0.8 eV off."}, "notes": ["Charges from +3 to −3 were calculated, in a supercell of 48 atoms whose images lie 11.0 Å apart. There, at one mean-value k-point, away from Γ, VASP relaxed 38 defect structures with PBEsol, and then, with r²SCAN+rVV10, the best at each charge that the defect held. A relaxation stops, often at its first step in the second functional, once it is predicted to gain under 4 meV more in the first or 8 meV in the second, and that gain is counted. One that runs out of steps may have up to 50 meV left. The size correction (after Kumagai and Oba) uses a static permittivity of 9.7 to 10.1 by axis.", "Where Cr has a partly filled d or f shell, its levels are less sure, since r²SCAN misplaces such a shell.", "Only the nearest neighbours are listed, so longer bonds may be left out.", "The remaining notes are on the crystal's structure and ground state.", "r²SCAN+rVV10 puts Cu's and Ag's filled d levels too high, so such a compound's gap is typically 0.6 to 1.1 eV too narrow, and can close."], "caution": "Some of these results are doubtful; see the notes after them.", "structure": {"cell": {"a": 13.076, "b": 5.901, "c": 5.909, "beta": 116.39}, "sites": [["Cu", "4c", 0.1195, 0, 0.8569], ["Al", "4c", 0.1204, 0.474, 0.3827], ["Te", "2a", 0, 0.7421, 0], ["Te", "4c", 0.2498, 0.7359, 0.7594], ["Se", "2b", 0, 0.236, 0.5]], "relaxed_in": "r²SCAN+rVV10", "starting_structure": "a calculated one from the Open Quantum Materials Database"}, "values": {"host_band_gap_eV": 2.05, "stable_charges": [1, 0], "transition_levels": [{"charges": "+1/0", "above_valence_band_eV": 0.58, "below_conduction_band_eV": 1.46}], "formation_energy_with_fermi_level_at_valence_band_top_eV": {"+1": 0.8, "0": 1.38, "-2": 5.92}, "formation_energy_with_fermi_level_in_mid_gap_eV": 1.38, "growth_for_these_energies": {"favours_the_defect": "most", "chemical_potentials_from_elements_at_0_K_eV": {"Cr": -0.89, "Cu": 0.0}, "in_equilibrium_with": ["the phases into which the crystal would decompose, in its place", "elemental Cu", "solid CuAlSe₂ from the Materials Project", "solid CuAlTe₂ from the Materials Project", "solid CuAl₅Se₈ (structure by analogy)", "solid CuCr₂Te₄ from the Materials Project"]}, "unpaired_electrons": {"+1": 4, "0": 5}, "capture_of_a_carrier": {"charge_before": 1, "captures": "electron", "zero_phonon_line_eV": 1.46, "relaxation_energy_eV": 0.12, "mean_phonon_energy_meV": 23, "huang_rhys_factor": 5.3, "classical_barrier_to_nonradiative_capture_eV": 3.68, "emission_peak_if_radiative_eV": 1.34, "emission_width_at_300_K_eV": 0.19}}, "ground_state": {"method": "r²SCAN+rVV10", "program": "our DFT code", "energy_above_hull_meV_per_atom": 13, "magnetic_order": "none"}, "notes_on_the_results": {"notes": ["Aligned by the mean electrostatic potential, HSE06's valence-band top lies 0.53 eV below r²SCAN+rVV10's, and its conduction-band bottom 0.10 eV above r²SCAN+rVV10's, whose gap is 1.42 eV with the supercell's settings. These values leave out spin–orbit coupling, which narrows the ground state's gap by 0.10 eV. Unless it is said below, a deep level stays put while those edges move, so its depth changes by that edge's shift.", "No negative state was found to be stable in the gap (though the crossing (0/−2) lies only 0.22 eV inside the conduction band).", "At a charge of +1, with four unpaired electrons and 91% of the atoms' spin on one Cr, it has 1 Se at 2.50 Å and 3 Te at 2.65 to 2.71 Å, where Cu had 1 Se at 2.43 Å and 3 Te at 2.57 Å. At a charge of 0, with five unpaired electrons and 94% of the atoms' spin on one Cr, it has 1 Se at 2.52 Å and 3 Te at 2.70 Å, where Cu had 1 Se at 2.43 Å and 3 Te at 2.57 Å.", "These energies put the crystal 13 meV per atom above its competing phases of other formulas, which is within the functional's error, so it is taken as level with them, which narrows the chemical potentials' range or fixes them.", "At a charge of +1 the defect can capture an electron from the conduction-band bottom, which frees 1.46 eV. The atoms then move, by 2.9 amu^½ Å in mass-weighted distance, and give 0.12 eV to phonons, so the emission peaks at 1.34 eV. Of that relaxation, 0.03 eV is the correction for the cell's size, mostly for the ions' polarisation beyond it. The motion and its forces are only those within the cell. By the forces that set off that motion, the phonons' mean energy is 23 meV, and so the Huang–Rhys factor is 5.3. That makes the band 0.12 eV wide at half its height in the cold, and 0.19 eV at 300 K. The two states' parabolas cross 3.7 eV up, which is the classical barrier to capture without light. Any error in HSE06's gap passes into these energies. Stiff modes rule the phonons' mean energy, so the Huang–Rhys factor is a lower bound. This isn't the light of a transition within Cr's own d or f shells, which wasn't calculated. In our tests in GaN, this method's emission peaks were 0.15 to 0.9 eV too low.", "These numbers aren't settled, and are only for information. With the Fermi level at the valence-band top, the formation energy came out at 1.29 eV at a charge of +2.", "With the Fermi level at the valence-band top, the formation energy is 4.04 eV at a charge of +3, 5.25 eV at −1 and 9.00 eV at −3. By these runs those charges are never stable, and in a larger cell the defect may not keep them."]}, "run_times": {"this_property": ["Our DFT code, r²SCAN single point, 2 runs (8 atoms): 12 s (48 k-points) and 21 s (200 k-points) on 4 vCPUs (AMD EPYC).", "Our DFT code, r²SCAN single point with band energies, 3 runs (8 atoms): from 11 s (48 k-points, bands at 20 k-points) to 24 s (48 k-points, bands at 106 k-points) on 4 vCPUs (AMD EPYC), summing to 57 s.", "Our DFT code, HSE06 single point with band energies (8 atoms, 75 k-points, bands at 3 k-points): 2.0 min on 16 vCPUs (AMD EPYC).", "Our DFT code, r²SCAN DFPT Γ-point phonons, permittivity and Born charges with their ground state (8 atoms, 128 k-points, further k-points of its own for the field's response): 1.7 min on 16 vCPUs (AMD EPYC).", "pydefect, finite-size charge corrections, 43 runs: 2 to 3 s each on 4 vCPUs, summing to 2.0 min.", "Its runs, timed or not, include those on the perfect crystal, and any on an element, but not those behind its hull of competing phases."]}}